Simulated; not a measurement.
{"formula": "C12H19N3O3", "space_group": "P2_1", "property": "effective masses", "method": {"name": "r²SCAN+rVV10 without spin–orbit coupling or phonons, as the bare bands' conductivity masses, averaged over each edge's carriers at 300 K", "program": "The DFT code and BoltzTraP2 26.3.1"}, "notes": ["A carrier's mass is the harmonic mean over directions.", "The distance to the next band is the least at one k-point, among the states within 0.1 eV of the edge.", "Values are capped at 50 mₑ. A heavier mass is only rough, and the interpolation's noise can make it far too light.", "Coordinates of k are in the reciprocal axes of the conventional cell.", "The remaining notes are on the crystal's structure and ground state.", "In a crystal of molecules, the gap in r²SCAN+rVV10 was typically 35 to 45% narrower than by G₀W₀ in our tests."], "caution": "Some of these results are doubtful; see the notes after them.", "values": {"electron_mass_mₑ": 6.4, "electron_masses_by_direction_mₑ": {"along a": 3.9, "along b": 4.7, "normal to the ab plane": "over 50"}, "electron_density_of_states_mass_mₑ": 9.2, "effective_density_of_conduction_states_at_300_K_per_cm3": 7e+20, "conduction_bottom_at": "near k = (0, 0.2, 0.5)", "distance_to_the_next_conduction_band_eV": 0.0, "hole_mass_mₑ": 11, "hole_masses_by_direction_mₑ": {"along b": 4.2, "at 9° from the normal to the bc plane": 34, "at 9° from c": "over 50"}, "hole_density_of_states_mass_mₑ": 12, "effective_density_of_valence_states_at_300_K_per_cm3": 1e+21, "valence_top_at": "near k = (0.04, 0.43, 0.42)", "distance_to_the_next_valence_band_eV": 0.0}, "structure": {"cell": {"a": 7.967, "b": 6.325, "c": 12.691, "beta": 92.02}, "sites": [["C", "2a", 0.013, 0, 0.3544], ["C", "2a", 0.1208, 0.8053, 0.3749], ["C", "2a", 0.1393, 0.4712, 0.0834], ["C", "2a", 0.1857, 0.2632, 0.1057], ["C", "2a", 0.1931, 0.5681, 0.9924], ["C", "2a", 0.2229, 0.6509, 0.7486], ["C", "2a", 0.2837, 0.8299, 0.3162], ["C", "2a", 0.2826, 0.1523, 0.0355], ["C", "2a", 0.2932, 0.4595, 0.9223], ["C", "2a", 0.3154, 0.7693, 0.6621], ["C", "2a", 0.3357, 0.2494, 0.944], ["C", "2a", 0.3584, 0.5692, 0.827], ["H", "2a", 0.0479, 0.063, 0.6085], ["H", "2a", 0.0616, 0.5573, 0.1373], ["H", "2a", 0.1159, 0.4947, 0.3297], ["H", "2a", 0.1512, 0.8036, 0.4599], ["H", "2a", 0.1382, 0.3267, 0.7397], ["H", "2a", 0.143, 0.767, 0.7866], ["H", "2a", 0.1452, 0.1877, 0.1772], ["H", "2a", 0.1566, 0.7301, 0.9756], ["H", "2a", 0.2427, 0.2182, 0.4713], ["H", "2a", 0.2573, 0.8331, 0.2311], ["H", "2a", 0.3191, -0.0098, 0.0521], ["H", "2a", 0.3497, 0.9746, 0.3392], ["H", "2a", 0.3388, 0.4011, 0.551], ["H", "2a", 0.3665, 0.6955, 0.3334], ["H", "2a", 0.3536, 0.1369, 0.5804], ["H", "2a", 0.4115, 0.162, 0.8894], ["H", "2a", 0.4347, 0.7054, 0.8515], ["H", "2a", 0.4402, 0.4613, 0.7851], ["H", "2a", 0.4567, 0.2368, 0.4776], ["O", "2a", 0.0525, 0.1737, 0.3939], ["O", "2a", 0.35, 0.9587, 0.6805], ["O", "2a", 0.3587, 0.6655, 0.5822], ["N", "2a", 0.0341, 0.6155, 0.3381], ["N", "2a", 0.1213, 0.4751, 0.7102], ["N", "2a", 0.3472, 0.2492, 0.5198]], "relaxed_in": "r²SCAN+rVV10", "starting_structure": "a measured one from the Crystallography Open Database"}, "ground_state": {"method": "r²SCAN+rVV10", "program": "dft", "energy_above_hull_meV_per_atom": 110, "magnetic_order": "none"}, "notes_on_the_results": {"notes": ["Electrons, whose edge lies at a point near k = (0, 0.2, 0.5): 3.94 mₑ along a, 4.71 along b and 470 normal to the ab plane, with a harmonic mean of 6.40. Their density-of-states mass, with all bands and valleys, is 9.24 mₑ. At the edge's own wavevector, the next band lies 0.30 eV higher. Among the states within 0.1 eV of the edge, that vertical distance falls to zero.", "Holes, whose edge lies at a point near k = (0.04, 0.43, 0.42): 4.24 mₑ along b, 33.9 at 9° from the normal to the bc plane and 92 at 9° from c, with a harmonic mean of 10.9. Their density-of-states mass, with all bands and valleys, is 11.7 mₑ. At the edge's own wavevector, the next band lies 0.03 eV lower. Among the states within 0.1 eV of the edge, that vertical distance falls to zero.", "HSE06 puts the valence top at zone-boundary point k = (0.5, 0, 0), so the holes' masses may differ from these."], "on_the_method": {"known_error": "We have no test on crystals of molecules or on bands as narrow as its electrons' and holes', whose masses depend strongly on the functional, and whose real carriers often hop as small polarons."}}, "run_times": {"this_property": ["r²SCAN+rVV10 single point with band energies, 7 runs (74 atoms, 18 k-points): from 7 s (bands at 2 k-points) to 2.8 min (bands at 320 k-points) on 16 vCPUs, summing to 7.5 min.", "BoltzTraP2, band interpolation and Boltzmann transport (74 atoms, 10 bands, 594 irreducible k-points): 12 s on 4 vCPUs (AMD EPYC).", "Together these used 2.0 vCPU-hours."]}}